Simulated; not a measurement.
{"material": "amorphous Si₆₆B₁₉Ge₁₅ oxide", "nominal_atomic_percent": {"B": 6.54, "Ge": 5.16, "O": 65.58, "Si": 22.72}, "how_its_cells_were_made": "The learned potential PET-MAD-S 1.6 cooled 6 melts of about 99 atoms (starting temperature 4200 to 4500 K) at 110 to 120 K/ps, with its pressure corrected to DFT's, to 45% of their starting temperature, and then to 300 K in a few ps. VASP, in r²SCAN+rVV10 without spin, then relaxed each glass's atoms and volume at 0 K. Springs kept the hot anions from pairing. So fast a quench leaves more disorder than a real glass has, and the composition may really crystallise or unmix.", "caution": "Some of these results are doubtful; see the notes after them.", "cell": "Number 3 of 6. One cell's values scatter about the glass's.", "atoms_in_the_cell": {"B": 8, "Ge": 5, "O": 66, "Si": 22}, "structure": {"method": "A learned potential's quench, last relaxed in r²SCAN+rVV10 by our DFT code.", "cubic_cell_side_angstrom": 11.74, "positions_angstrom": {"B": [[6.44, 1.91, 5.97], [10.7, 1.07, 1.75], [0.11, 4.22, 0.7], [3.31, 2.78, 11.45], [11.16, 8.5, 1.26], [1.14, 11.2, 8.81], [10.2, 6.7, 8.15], [10.81, 2.7, 3.6]], "Ge": [[5.26, 9.05, 7.78], [7.86, 2.02, 8.31], [8.45, 7.12, 4.6], [3.17, 3.55, 2.43], [1.84, 4.73, 10.41]], "O": [[11.61, 3.2, 4.59], [10.25, 9.52, 1.0], [11.27, 1.66, 2.83], [9.61, 0.25, 1.87], [2.13, 6.14, 11.4], [2.67, 3.28, 0.82], [2.74, 8.68, 11.28], [1.03, 7.64, 9.58], [11.19, 1.29, 0.48], [1.84, 10.51, 9.74], [1.49, 5.17, 8.78], [2.24, 2.6, 3.55], [9.24, 7.61, 7.83], [6.73, 1.44, 9.51], [4.8, 11.4, 4.48], [11.65, 4.38, 1.89], [7.41, 7.81, 3.37], [9.5, 3.08, 3.47], [4.66, 7.84, 6.7], [7.45, 7.02, 6.02], [7.41, 5.82, 8.39], [0.58, 9.11, 4.58], [8.05, 5.15, 10.87], [1.84, 0.16, 7.85], [9.94, 5.68, 9.04], [11.22, 7.96, 2.52], [5.31, 9.5, 2.77], [4.09, 10.88, 11.11], [10.12, 10.12, 3.54], [4.26, 0.01, 1.86], [11.42, 6.78, 7.56], [10.87, 1.84, 9.64], [2.94, 5.26, 2.79], [4.65, 4.9, 4.73], [7.13, 2.83, 0.05], [8.62, 3.45, 8.95], [11.49, 11.22, 8.84], [6.98, 9.98, 4.74], [4.13, 9.25, 9.07], [2.72, 10.26, 3.42], [1.85, 2.23, 6.1], [6.87, 0.63, 5.83], [4.11, 1.7, 11.5], [9.69, 3.28, 11.65], [9.95, 7.94, 4.93], [0.26, 8.03, 0.3], [7.02, 2.67, 6.94], [7.84, 10.09, 2.18], [2.03, 4.68, 5.19], [3.09, 7.06, 4.75], [0.37, 4.08, 11.16], [8.79, 0.93, 11.02], [9.07, 5.62, 4.03], [11.38, 1.24, 6.98], [2.2, 7.17, 7.24], [9.07, 0.77, 8.06], [3.05, 3.46, 10.29], [1.27, 11.54, 5.3], [2.73, 9.42, 5.93], [6.79, 8.41, 8.27], [6.29, 0.35, 0.15], [5.48, 10.54, 6.93], [4.86, 3.2, 2.7], [5.47, 2.43, 5.18], [7.06, 4.0, 3.92], [8.26, 4.62, 1.69]], "Si": [[4.68, 0.29, 0.32], [10.16, 1.83, 11.09], [3.14, 7.87, 6.15], [8.26, 3.99, 0.23], [8.48, 5.02, 9.31], [7.22, 1.38, 11.07], [1.1, 6.68, 8.28], [3.22, 9.85, 10.26], [10.67, 0.82, 8.37], [6.87, 9.33, 3.24], [1.46, 3.19, 4.85], [1.82, 10.12, 4.78], [10.91, 8.75, 3.92], [7.68, 7.23, 7.61], [3.18, 5.51, 4.39], [1.52, 7.63, 11.12], [9.43, 10.42, 2.11], [1.16, 0.85, 6.53], [6.01, 11.04, 5.49], [5.52, 3.66, 4.13], [8.5, 4.32, 3.27], [4.26, 10.71, 3.11]]}}, "density": {"method": "The volume that VASP's r²SCAN+rVV10 gave after the learned potential's quench.", "known_error": "It was 4% from the measured density (root mean square) in 45 oxide glasses and dense films.", "g_per_cm3": 2.18}, "thermal_conductivity": {"method": "Calculated by the harmonic theory of Allen and Feldman, in r²SCAN+rVV10 without spin, by our plane-wave PAW DFT code. That relaxed the cell's atoms again at its volume, to 0.003 eV/Å, and found its force constants by perturbation theory, at 500 eV and Γ. They were interpolated to 4×4×4 wavevectors, with the long-ranged forces of the Born charges. A mode's diffusivity sums its couplings to the others by the heat flux, and we gave that sum's delta function a Gaussian's standard deviation of 1.5 meV, which is four spacings of the lower half of the modes. The modes have Bose–Einstein statistics, and the structure is frozen at every temperature. Anharmonicity, the long free paths of sound waves, any electrons' heat and a film's interfaces are left out.", "known_error": "It usually reads low, and it failed its check on films. For about 55 bulk oxide glasses at room temperature, it gave a median 0.8 of the measured value, and 0.65 to 1.1 for eight in ten. About a quarter of those were measured as diffusivities, which we multiplied by our own heat capacities. For 19 oxide and nitride films the median was 0.8 too, but that range was 0.5 to 1.6, and it predicted the changes between one laboratory's films no better than assuming none. In–Zn and In–Ga–Zn oxides read 0.45 to 0.75, and no oxide of Hf or Zr could be checked. Other temperatures are nearly unchecked, and the cold values can be much lower still, as Si₃N₄'s was at 100 K.", "at_300_k_w_per_m_k": 0.668, "along_x_y_and_z_at_300_k_w_per_m_k": [0.752, 0.573, 0.678], "by_temperature_w_per_m_k": {"100 K": 0.379, "150 K": 0.493, "200 K": 0.57, "250 K": 0.625, "300 K": 0.668, "400 K": 0.727, "500 K": 0.765, "600 K": 0.791}}, "dielectric_response": {"method": "Perturbation theory in r²SCAN+rVV10 by our DFT code, on a shifted 2×2×2 mesh, with the ions' part from the harmonic modes at Γ. One soft mode can dominate that part in a cell.", "known_error": "These weren't themselves checked against measurements. In 356 oxide cells both constants were a median 2% above those of a method in VASP, whose static constant erred by about 25% against measured oxides. That one was 1.6 to 1.8 times too high for five of nine films with much La or Zr, and only 0.4 to 0.6 of the four highest measured constants, those of Nb₂O₅, SrTa₂O₆, LaLuO₃ and a bismuth borate.", "electronic_dielectric_constant": 2.08, "static_dielectric_constant": 3.55, "mean_born_charges_e": {"B": 2.11, "Ge": 3.11, "O": -1.55, "Si": 3.18}}, "notes_on_the_results": {"caution": ["In this cell, as last relaxed in r²SCAN+rVV10 by our DFT code, boron has only two neighbours within 2 Å at 1 of 8 sites. The learned potential's fast quench often leaves such atoms, which a real glass needn't have. In r²SCAN+rVV10, cells with them typically have a harmonic mode at 1,800 to 2,100 cm⁻¹, which cells without them lack."]}, "run_times": ["r²SCAN+rVV10 relaxation, perturbation theory with a field and Allen–Feldman sums in our DFT code (101 atoms): 568 s on 16 vCPUs (AMD EPYC)."]}